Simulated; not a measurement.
{"defect": "a dangling bond on Si, backed by two N and one O", "passivant": "Cl", "place": "1.9 Å into the amorphous Si₄O₅N₂ from interface 1, Si(001) under Si₄O₅N₂", "stack": "Si₄O₅N₂ on Si(001)", "series": ["one dangling bond's passivants (at H150, a dangling bond on Si, backed by two N and one O) in a stack of Si₄O₅N₂ on Si(001), by the passivant", "Cl on the dangling bonds in a stack of Si₄O₅N₂ on Si(001)"], "model": "The clean cell has 236 atoms and is 11.5 × 11.5 Å in the plane. It repeats 18 Å of Si and 11 Å of amorphous Si₄O₅N₂, with no vacuum. In the plane the Si has r²SCAN's lattice constant (a = 5.444 Å). The film is one small, fully bonded network of about 2.4 g/cm³, which stands in for the glass. The channel's atoms with one, two and three bonds to O or N number 4, 4 and 1 at interface 1, and 4, 5 and 3 at interface 2. The cell is one of 48 networks that were annealed by switching bonds under a model of springs, with six H atoms on chosen sorts of site. The learned potential PET-MAD relaxed the lowest, and r²SCAN chose among eight for a low energy, a clean gap, a small field in the channel and a usual density. The cell was aged until 47 anneals and pushes with PET-MAD proposed nothing that r²SCAN put 0.01 eV lower. r²SCAN then relaxed its atoms and its period. A real interface has many local structures, and this is only one.", "method": "Plane-wave PAW DFT in our DFT code, with waves that fade out about a cutoff of 510 eV and end at 561, the one k-point (¼, ¼, ¼) and 0.01 eV of Gaussian smearing. The meta-GGA r²SCAN and the screened hybrid HSE06 each relaxed all the atoms, at a fixed lattice. The learned potential PET-MAD, which knows no charge, relaxed 12 starts of the bare defect and 40 with the passivant, and proposed their forms. Rough neutral single points, and then the relaxed states' orbitals, suggested which charges could be stable with the Fermi level between about -1.6 and 2.7 eV on HSE06's scale below. No charge past ±4 was tried, nor past ±2 in a cell that differs from the clean one only by an O atom or an added H. r²SCAN relaxed the likeliest forms, and any that were built by rule, with the charge +1, 0 or −1 when bare and 0 with the passivant. In each charge that the passivated one held, it also relaxed any new form among the lowest two that another learned potential found from those forms and 32 or more distortions. For the passivated defect that search had two rounds, whose starts and forms are counted together, repeats included. The second had more and other distortions, and handed up to twice as many forms to r²SCAN. HSE06 relaxed the lowest of them, and further starts. Each charge's lowest state was then solved again with a free spin and a search for lower electronic states. A charge counts only if it stays at the defect, and its periodic images are removed by this study's own solution of Komsa and Pasquarello's model for layered dielectrics. The single points are only of the charges that HSE06 holds. So small a cell can't show a shallow level. A layer's band edges are calculated apart, in the same functional on a k-mesh, and lined up by the potential at its inner atoms. They are the bulk material's, and lack a thin layer's confinement, though a monolayer's are those of the lone sheet. A crystal's have r²SCAN's shift from spin–orbit coupling, which nothing else has, and a glass's lie in the tails of its bands. No energy has vibrations or temperature.", "known_errors": "Against 10 measured activation energies of H₂'s reaction with dangling bonds and of the H's loss, with zero-point terms, HSE06 was 0.35 eV off on average (16% of their size). That missed our marks, but beat predicting no change between like cases. The others' mean misses were: HISS 0.36 eV (17%), r²SCAN 0.39 eV (18%). At the Si and Ge of a channel, its barriers counted from H₂ in the gas were on average 0.33 eV too low (21%), and its energies to free an H atom 0.48 eV too high (18%). Some of the measured barriers count from H₂ dissolved in the oxide, which could move that first error by 0.1 eV (6%) either way. Those are all in Si, SiGe, SiC or SiO₂, and no other material's, passivant's or step's energy was checked. r²SCAN's anharmonic X–H stretches were on average 2.6% from 12 measured ones, some of them on free surfaces. That failed our check, as it did no better between like cases than predicting no change. Against 10 measured levels of dangling bonds at Si and SiC under SiO₂, HSE06 was 0.58 eV off on average (28% of the gap). That failed our check, as it did no better between like cases than predicting no change. On Si its +1/0 levels were on average 0.31 eV too low (28%), and its 0/−1 levels 0.13 eV too high (12%). On SiC those of a C adatom over a second-layer C, which may not be the measured centre, were 2.01 eV too high (62%). Against 46 measured levels of main-group defects in bulk crystals, placed in the middle of such stacks' channels, HSE06 gave a value for 43, and was 0.13 eV off on average (7% of the gap). That missed our marks, but beat predicting no change between like cases. Against 24 measured levels of transition metals placed likewise, HSE06 was 0.18 eV off on average (13% of the gap). That passed our check. Against 9 measured levels in insulators, which are less surely assigned, HSE06 gave a value for 7, and was 0.54 eV off on average (8% of the insulator's calculated gap), mostly too low. That missed our marks, but beat predicting no change between like cases. Against 36 measured valence offsets at insulators, HSE06 was 0.73 eV off on average (36% of their size), mostly too low. That missed our marks, but beat predicting no change between like cases. HSE06's isotropic hyperfine couplings were a median of 22% from 9 measured ones. That missed our marks, but beat predicting no change between like cases. A 4×4 k-mesh moved r²SCAN's formation energies of seven defects by up to 0.03 eV (about 1%) in a stack on Si that is 12 Å wide, and a Si vacancy's by 0.18 eV (about 5%) in one of 11 Å. The search for forms had one round unless the method says two, and it can miss a lower one, above all in a glass. After one round, a harder search put some charge over 0.1 eV lower in r²SCAN in 18 of 70 random defects, by 0.55 eV on average (19% of those formation energies) and up to 1.3. After two, a third round did so in 8 of 50 others, by 0.47 eV on average (23% of those formation energies) and up to 1.0. A state with fewer than two unpaired electrons had our DFT code's light search for lower electronic states, and its standard one lowered none of 180 such states. In 139 defects, VASP's r²SCAN levels on the same structures differed by 0.02 eV on average (0.8% of the first layer's HSE06 gap). In 73 cases drawn at random, a wider search from another seed found a passivated form over 0.1 eV lower in r²SCAN for 21, by up to 3.44 eV (74% of its binding energy). In 69 cases, VASP's r²SCAN binding energy on the same structures differed by 0.03 eV on average (0.5%).", "notes": ["The stack was built round an H atom at this site, so a larger passivant may have less room than one that was there as the insulator grew.", "In each charge the search preferred forms in which the passivant stays as a cap on that atom. One with other bonds can be lower.", "Bare: The defect may have further levels in its own layer's wider gap, since a charge whose orbital lies in the bands of Si can't be kept on it here.", "Bare: At a level outside the gap of Si, one of the two charges would in time give its carrier to those bands. It stays at the defect here, since this thin cell's gap is wider or its own atoms hold it.", "With the passivant: No other charge was run, as no form had an orbital at the defect that could take one in that range. This cell can't show a shallow level.", "With the passivant: The defect may have further levels in its own layer's wider gap, since a charge whose orbital lies in the bands of Si can't be kept on it here."], "conventions": "Edges, levels and orbitals count from each functional's own valence edge of Si, where that layer comes nearest to the bare defect. A built-in field makes that edge vary with depth, which moves any energy that changes the charge. A binding energy is what it takes to remove the passivant, and a reaction energy is negative where passivation gives energy off. An energy at an edge or at mid-gap has the Fermi level there in Si, and each defect in its lowest held charge. Atoms keep their numbers in the clean stack, added ones follow those, and z runs across the layers. Each near atom is at its periodic image nearest the defect, so a bond may cross the cell's edge. An IAO charge is an atom's charge in our DFT code's intrinsic atomic orbitals.", "band_edges_eV": {"HSE06": {"Si": {"valence": 0.0, "conduction": 1.13}, "amorphous Si₄O₅N₂": {"valence": -2.43, "conduction": 3.57}}, "HISS": {"Si": {"valence": 0.0, "conduction": 1.41}, "amorphous Si₄O₅N₂": {"valence": -2.76, "conduction": 4.1}}, "TASK": {"Si": {"valence": 0.0, "conduction": 1.0}, "amorphous Si₄O₅N₂": {"valence": -2.32, "conduction": 4.3}}, "r²SCAN": {"Si": {"valence": 0.0, "conduction": 0.76}, "amorphous Si₄O₅N₂": {"valence": -2.04, "conduction": 3.0}}, "G₀W₀ from HSE06, in the bulk crystal, on HSE06's scale, with no like correction to the defect's levels": {"known_error": "G₀W₀'s edges aren't shown to be better than the hybrids'. It has no vertex terms or vibrations, its gap of Si is 1.41 eV, or 26% over the 1.12 measured at room temperature, and a start from r²SCAN made seven crystals' gaps 6 to 15% narrower.", "Si": {"valence": -0.55, "conduction": 0.86}}}, "binding_energy_eV": {"against a free Cl atom": {"with both in charge 0": {"HSE06": 4.35, "HISS": 4.41, "r²SCAN": 4.46}, "at the valence edge": {"HSE06": 3.22, "HISS": 3.12, "r²SCAN": 3.77}, "at mid-gap": {"HSE06": 3.79, "HISS": 3.82, "r²SCAN": 4.15}, "at the conduction edge": {"HSE06": 4.35, "HISS": 4.41, "r²SCAN": 4.46}}}, "reaction_energy_at_mid-gap_eV": {"exchanging atoms with Cl₂ molecules": {"HSE06": -2.48, "HISS": -2.61, "r²SCAN": -2.86}, "from HCl, giving off 1/2 H₂": {"HSE06": -1.5, "HISS": -1.59, "r²SCAN": -1.89}}, "effect on the gap of Si": {"bare, it has the charge +1 across the gap, as a fixed charge or an ionised donor; with the passivant, it is neutral across the gap": ["HSE06"], "bare, it has a deep level in the gap; with the passivant, it is neutral across the gap": ["HISS", "r²SCAN"]}, "lowest_held_charges_as_the_Fermi_level_rises_through_that_gap": {"bare": {"HSE06": ["+1"], "HISS": ["+1", "0"], "TASK": ["+1", "0"], "r²SCAN": ["+1", "0"]}, "passivated": {"HSE06": ["0"], "HISS": ["0"], "r²SCAN": ["0"]}}, "charge_transition_levels_eV": {"bare": {"+1/0": {"HSE06": 1.13, "HISS": 1.29, "TASK": 0.68, "r²SCAN": 0.69}, "0/−1": {"HSE06": 1.59, "HISS": 1.98, "TASK": 1.59, "r²SCAN": 1.36}}, "passivated": "No deep level was found."}, "agreement_of_the_functionals": {"spread_of_the_binding_energy_at_mid-gap": "0.36 eV, or 9% of HSE06's binding energy", "all_give_the_reaction_with_the_elements_one_sign": true, "all_give_one_effect_on_the_gap": false}, "bare_at_mid-gap_in_HSE06": [{"charge": "+1", "net_spin_moment_mu_B": 0, "atoms": [{"atom": "Si149", "bonds_angstrom": {"O197": 1.597, "N126": 1.69, "N128": 1.751, "N131": 1.891}, "bond_angles_degrees": [86.8, 87.5, 114.0, 119.5, 120.1, 120.6], "iao_charge": 1.62, "iao_charge_in_the_clean_stack": 1.38}], "new_bonds_angstrom": {"N131–Si149": 1.89}, "largest_move_of_a_host_atom_angstrom": {"within 5 Å": 0.8, "beyond": 0.16}, "included_correction_for_periodic_images_eV": 0.1}], "passivated_in_HSE06": [{"charge": "0", "net_spin_moment_mu_B": 0, "atoms": [{"atom": "Cl237", "bonds_angstrom": {"Si149": 2.035}, "iao_charge": -0.27}, {"atom": "Si149", "bonds_angstrom": {"O197": 1.608, "N126": 1.736, "N128": 1.762, "Cl237": 2.035}, "bond_angles_degrees": [99.9, 105.6, 106.2, 106.8, 119.2, 120.0], "iao_charge": 1.49, "iao_charge_in_the_clean_stack": 1.38}], "new_bonds_angstrom": {"Si149–Cl237": 2.03}, "largest_move_of_a_host_atom_angstrom": {"within 5 Å": 0.3, "beyond": 0.06}, "included_correction_for_periodic_images_eV": 0.0, "near_atoms_angstrom": {"Si149": [0.8, 0.34, -0.53], "Cl237": [-0.8, -0.34, 0.53], "O197": [0.15, 0.38, -2.0], "N128": [2.14, -0.75, -0.19], "N126": [1.39, 1.95, -0.24], "O196": [1.72, 0.05, 2.24], "Si179": [2.64, -1.0, 1.43], "Si175": [0.61, 3.06, 0.79], "O215": [-0.98, 3.06, 0.52], "O190": [-0.72, 0.79, 3.13], "Si161": [0.86, 1.16, 3.04], "O205": [-0.31, -2.71, -2.0], "Si111": [-0.55, 0.13, -3.47], "O218": [0.93, 2.61, 2.32], "O223": [-2.96, 2.03, -0.76], "Si178": [3.35, -0.65, -1.37], "Si165": [2.97, 2.26, -0.88], "N131": [3.36, 0.98, -1.91], "N136": [2.94, -1.24, -2.91]}}], "run_times": ["r²SCAN relaxation in our DFT code, 8 runs (235 to 236 atoms): 57 to 165 s each on 16 vCPUs (AMD EPYC, AMD EPYC 9755).", "search of the defect's forms with the learned potential PET-MAD, 3 runs (235 to 236 atoms): 166 to 239 s each on 16 vCPUs (AMD EPYC, Intel Xeon).", "r²SCAN single point with a search for lower states in our DFT code, 5 runs (235 to 236 atoms): 83 to 163 s each on 16 vCPUs (AMD EPYC, Intel Xeon 6975P-C).", "r²SCAN rough single points on the proposed forms in our DFT code, 2 runs (235 to 236 atoms): 70 to 86 s each on 16 vCPUs (AMD EPYC).", "HSE06 relaxation in our DFT code, 4 runs (235 to 236 atoms): 187 to 463 s each on 16 vCPUs (AMD EPYC, AMD EPYC 9755).", "HSE06 single point with a search for lower states in our DFT code, 4 runs (235 to 236 atoms): 28 to 40 s each on one H200.", "HSE06 relaxation in our DFT code (235 atoms): 16 s on one H200.", "HISS single point with a search for lower states in our DFT code, 4 runs (235 to 236 atoms): 48 to 57 s each on one H200.", "TASK single point with a search for lower states in our DFT code, 4 runs (235 to 236 atoms): 86 to 137 s each on 16 vCPUs (AMD EPYC).", "relaxations with a learned potential, and not DFT, 2 runs (236 atoms): 9 to 10 s each on one shared H100.", "HSE06 single point with a search for lower states in our DFT code (236 atoms): 991 s on 32 vCPUs (AMD EPYC 9755).", "HISS single point with a search for lower states in our DFT code (236 atoms): 446 s on 32 vCPUs (AMD EPYC)."]}